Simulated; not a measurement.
{"formula": "CaFeSi2O6", "space_group": "C2/c", "property": "relaxed structure and ground state", "method": {"name": "r²SCANh", "program": "dft", "in_general": "The crystal is relaxed with density functional theory in a plane-wave PAW code, using r²SCANh, a hybrid of r²SCAN with a tenth of exact exchange, with spin. DFT starts from a learned potential's guess (PET-MAD or PET-OMat) where that lies near the starting structure, and from the starting structure too where the guess goes far. A few collinear magnetic orders are tried wherever a moment survives, and the relaxation keeps the starting symmetry unless such an order lowers it. All this is at 0 K, for perfectly ordered crystals, without zero-point energy, spin–orbit coupling, a Hubbard U or long-range dispersion forces. Here r²SCAN relaxes each crystal first and searches its magnetic orders. r²SCANh then relaxes it again on a coarser k-mesh, and its energy is corrected to the usual mesh by the change that r²SCAN shows between the two. That leaves an error of about 2 meV per atom in an insulator, and up to 20 in a metal. Where both functionals give a crystal no moments and a gap of over 0.15 eV, and r²SCAN shows that the coarser mesh displaces its structure, that is corrected in the same way."}, "caution": "Some of these results are doubtful; see the notes after them.", "values": {"volume_Å3_per_atom": 11.19, "density_g_per_cm3": 3.68, "formation_energy_eV_per_atom": -2.879, "band_gap_eV": 2.59, "magnetic_order": "ferromagnetic", "net_spin_moment_μB_per_formula_unit": 4.0, "largest_atomic_spin_moment_μB": 3.48}, "structure": {"cell": {"a": 9.825, "b": 8.993, "c": 5.235, "beta": 104.58}, "sites": [["Ca", "4e", 0, 0.2001, 0.25], ["Fe", "4e", 0, 0.5904, 0.25], ["Si", "8f", 0.2117, 0.0929, 0.7667], ["O", "8f", 0.1201, 0.4088, 0.1541], ["O", "8f", 0.1359, 0.2467, 0.6765], ["O", "8f", 0.1498, 0.0197, 0.0069]], "relaxed_in": "r²SCANh", "starting_structure": "a measured one from the Crystallography Open Database", "before_relaxation": {"space_group": "C2/c", "cell": {"a": 9.845, "b": 9.029, "c": 5.245, "beta": 104.78}, "sites": [["Ca", "4e", 0, 0.1997, 0.25], ["Fe", "4e", 0, 0.5925, 0.25], ["Si", "8f", 0.2122, 0.0924, 0.7675], ["O", "8f", 0.1196, 0.4099, 0.1523], ["O", "8f", 0.1372, 0.2464, 0.6768], ["O", "8f", 0.1499, 0.0197, 0.0074]]}}, "measured": ["Measured at 298 K: a = 9.845 Å, b = 9.029 Å, c = 5.245 Å and β = 104.78° (Redhammer, American Mineralogist, 2006; COD 9010072). The relaxed volume is 0.7% smaller. In the measured cell, the relaxed fractional coordinates put every atom within 0.02 Å of its measured place."], "notes_on_the_results": {"notes": ["Relaxed CaFeSi₂O₆: space group C2/c, 20 atoms in the primitive cell, 11.19 Å³ per atom, 3.68 g/cm³", "Neighbours: Ca has 8 O (4 at 2.33 to 2.34 and 4 at 2.62 to 2.71 Å). Fe has 6 O (2 at 2.08 and 4 at 2.15 Å) [FeO₆ octahedron, angles 81 to 94°]. Si has 4 O at 1.59 to 1.68 Å [SiO₄ tetrahedron, angles 104 to 118°]. O1 has 1 Si at 1.60 Å, 2 Fe at 2.15 Å and 1 Ca at 2.34 Å. O2 has 1 Si at 1.59 Å, 1 Fe at 2.08 Å (Si–O–Fe 146°) and 1 Ca at 2.33 Å. O3 has 2 Si at 1.66 and 1.68 Å (136° apart) and 2 Ca at 2.62 and 2.71 Å. The shortest Fe–Fe distance is 3.08 Å, Si–Si 3.11 Å, Ca–Si 3.12 Å, Ca–Fe 3.23 Å and Fe–Si 3.29 Å.", "Formation energy: −2.879 eV per atom, from fcc Ca (space group Fm-3m), ferromagnetic bcc Fe (space group Im-3m), Si (space group Fd-3m) and O₂ molecules.", "Magnetism: ferromagnetic, with a net moment of 4.00 μB per formula unit (μ₀M = 0.417 T). The moments within atomic spheres, whose radii are about 0.4 of each atom's shortest bond and so grow with it, are Fe 3.48, O1 0.06, O2 0.04 μB. r²SCAN searched the magnetic orders from 11 collinear starts, and its best with opposed spins was then relaxed in r²SCANh too. In r²SCANh that lies 5.9 meV per Fe above parallel spins. r²SCAN favours opposed spins, so an order that wasn't run in r²SCANh may lie lower than either. So that difference isn't given as the energy between orders. In r²SCAN itself, the best order with opposed spins lies 87 meV per Fe below parallel spins. The parallel state has little or no gap there.", "r²SCAN had relaxed the crystal to 11.23 Å³ per atom.", "Band gap (r²SCANh): 2.59 eV on the run's own k-mesh. The search for edges between its points didn't find this state of the orbitals again, so the gap may be smaller."], "on_the_method": {"caveats": ["The search for edges between its points didn't find this state of the orbitals again, so the gap may be smaller."]}}, "run_times": {"this_calculation": ["r²SCAN single point, 5 runs (20 atoms): from 9 s (60 k-points, light settings) to 61 s (60 k-points, spin-polarised, light settings) on 4 vCPUs (Intel Xeon), summing to 2.9 min.", "r²SCAN single point, 16 runs (spin-polarised): from 14 s (20 atoms, 64 k-points, light settings) to 58 s (40 atoms, 32 k-points, light settings) on 16 vCPUs, summing to 7.7 min.", "r²SCAN relaxation, 2 runs (spin-polarised): 83 s (20 atoms, 90 k-points, 9 steps) and 2.9 min (40 atoms, 24 k-points, 11 steps) on 16 vCPUs (AMD EPYC).", "r²SCANh single point, 5 runs (spin-polarised): from 2.2 min (20 atoms, 32 k-points) to 16 min (40 atoms, 16 k-points) on 16 vCPUs (AMD EPYC), summing to 36 min.", "PBEsol+U single point, 5 runs (spin-polarised): from 6 s (20 atoms, 12 k-points) to 34 s (40 atoms, 8 k-points) on 4 vCPUs (AMD EPYC), summing to 94 s.", "PBEsol+U search for the lowest filling of the orbitals, 2 runs (spin-polarised, light settings): 30 s (20 atoms, 12 k-points) and 5.7 min (40 atoms, 8 k-points) on 4 vCPUs (AMD EPYC).", "r²SCANh relaxation, 2 runs (spin-polarised): 23 min (20 atoms, 32 k-points, 10 steps) and 69 min (40 atoms, 16 k-points, 6 steps) on 16 vCPUs (Intel Xeon).", "r²SCAN single point with band energies, 2 runs (20 atoms, 180 k-points, spin-polarised): 21 s (bands at 13 k-points) and 34 s (bands at 186 k-points) on 16 vCPUs (AMD EPYC).", "r²SCANh single point with band energies (20 atoms, 36 k-points, bands at 2 k-points, spin-polarised): 3.9 min on 16 vCPUs (Intel Xeon).", "Together these used 39 vCPU-hours."]}}